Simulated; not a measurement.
{"formula": "CsBiZnTe3", "space_group": "Cmcm", "property": "band gap", "method": {"name": "HSE06, without phonons or spin–orbit coupling, but for the values that name the coupling", "program": "dft", "known_error": "In our tests on 56 compounds of Tl, Pb or Bi, HSE06 without spin–orbit coupling missed the measured gap by 0.5 eV on average, and was usually too wide."}, "notes": ["HSE06's band edges were sought on its k-mesh, at points where the ground state's bands lie at or near their edges, and where its own levels pointed to a narrower gap. So a place that symmetry doesn't fix is usually taken from those bands, and is only rough.", "The change that spin–orbit coupling makes to the gap is from HSE06 made self-consistent with it.", "The gap with the coupling is the one to compare with measurement.", "In our tests on 16 gaps under 4 eV, HSE06 with the coupling was 0.2 eV narrower than measured on average, and it can be 1 eV narrower in an ionic crystal.", "Coordinates of k are in the reciprocal axes of the conventional cell.", "The remaining notes are on the crystal's structure and ground state.", "The ground state's two gaps alone don't show whether spin–orbit coupling has inverted the bands."], "caution": "Some of these results are doubtful; see the notes after them.", "structure": {"cell": {"a": 4.457, "b": 16.581, "c": 11.798}, "sites": [["Cs", "4c", 0, 0.2585, 0.25], ["Bi", "4a", 0, 0, 0], ["Zn", "4c", 0, 0.5453, 0.25], ["Te", "4c", 0, 0.9461, 0.25], ["Te", "8f", 0, 0.3734, 0.5564]], "relaxed_in": "r²SCAN+rVV10", "starting_structure": "a calculated one, made by putting other elements into a structure from the Materials Project or the Crystallography Open Database and relaxing it with the learned potential PET-OMat"}, "values": {"band_gap_eV": 0.9, "gap_type": "indirect", "valence_top_at": "near k = (0.21, 0, 0)", "conduction_bottom_at": "Γ", "least_direct_gap_eV": 1.14, "least_direct_gap_at": "near k = (0.2, 0, 0)", "band_gap_with_spin_orbit_eV": 0.47, "least_direct_gap_with_spin_orbit_eV": 0.64}, "ground_state": {"method": "r²SCAN+rVV10", "program": "dft", "energy_above_hull_meV_per_atom": 1, "band_gap_eV": 0.64, "band_gap_with_spin_orbit_eV": 0.29, "magnetic_order": "none"}, "notes_on_the_results": {"notes": ["At their nearest, the two edges' k-points lie 0.30 Å⁻¹ apart.", "In so narrow a gap the coupling may have inverted the bands, which this calculation doesn't check."]}, "run_times": {"this_property": ["HSE06 single point with band energies (12 atoms, 48 k-points, bands at 5 k-points): 29 s on 32 vCPUs (AMD EPYC).", "HSE06 single point with band energies, 2 runs (12 atoms): 16 s (12 k-points, bands at 8 k-points) and 21 s (24 k-points, bands at 7 k-points) on 16 vCPUs.", "HSE06+SOC single point with band energies, 2 runs (12 atoms, 24 k-points): 85 s (bands at 3 k-points) and 2.5 min (bands at 4 k-points) on 32 vCPUs.", "Together these used 2.5 vCPU-hours."]}}